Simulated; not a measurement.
{"formula": "CsSnBr3", "space_group": "Pm-3m", "property": "electronic permittivity and Born charges", "method": {"name": "HSE06 perturbation theory, with the ions held, on the structure from r²SCAN+rVV10", "program": "dft", "known_error": "In our tests of HSE06 on 19 crystals without moments, the electronic permittivity was typically 2% from the measured one, and at worst 35% too low."}, "notes": ["The indices and the reflectance, at normal incidence, hold well below the gap and above the vibrations, and the polarisability is by Clausius and Mossotti's relation.", "Tensors have x along a and y in the plane of a and b, and a Born tensor is that of the atom at its site's listed position, with a row for each direction of the field.", "The structure's stability wasn't tested in HSE06.", "The remaining notes are on the crystal's structure and ground state.", "A real form can lie above another if it is made at high pressure or temperature. DFT can also misrank two forms, as r²SCAN puts rutile above anatase, and hcp Co above bcc.", "The ground state's two gaps alone don't show whether spin–orbit coupling has inverted the bands.", "With spin–orbit coupling a gap in r²SCAN+rVV10 is usually too narrow, unless the bands are inverted, so it needn't be nearer the real one than the gap without."], "caution": "Some of these results are doubtful; see the notes after them.", "structure": {"cell": {"a": 5.773}, "sites": [["Cs", "1a", 0, 0, 0], ["Sn", "1b", 0.5, 0.5, 0.5], ["Br", "3c", 0, 0.5, 0.5]], "relaxed_in": "r²SCAN+rVV10", "starting_structure": "a calculated one from the Materials Project"}, "values": {"electronic_permittivity": 6.12, "refractive_index": 2.47, "principal_refractive_indices": [2.474, 2.474, 2.474], "birefringence": 0.0, "reflectance_below_the_gap": 0.18, "electronic_polarisability_Å3_per_formula_unit": 29.0, "electronic_permittivity_tensor": [[6.12, 0, 0], [0, 6.12, 0], [0, 0, 6.12]], "born_charges_e": [{"site": "Cs", "mean": 1.32}, {"site": "Sn", "mean": 5.15}, {"site": "Br", "mean": -2.16, "tensor": [[-5.31, 0, 0], [0, -0.58, 0], [0, 0, -0.58]]}]}, "ground_state": {"method": "r²SCAN+rVV10", "program": "dft", "energy_above_hull_meV_per_atom": 6, "magnetic_order": "none"}, "notes_on_the_results": {"notes": ["Where the gap without exact exchange is narrow or closed, as it is here, HSE06's electronic permittivity can be far off.", "Spin–orbit coupling more than halves the gap in r²SCAN+rVV10, so these values, which leave it out, may be far off.", "The remaining notes are on the crystal's structure and ground state.", "Another structure of this formula, one from the Materials Project in space group Pnma, lies 6 meV per atom below the crystal.", "In r²SCAN+rVV10, a gap as narrow as this crystal's is often half the real one, or less."]}, "run_times": {"this_property": ["HSE06 single point (5 atoms, 54 k-points): 4 s on 16 vCPUs (Intel Xeon).", "HSE06 DFPT permittivity and Born charges with their ground state (5 atoms, 54 k-points, 360-point non-uniform k-mesh for the field's response in a reduced basis, 3×3×3 k-mesh for the exact exchange in that response): 16 min on 16 vCPUs (Intel Xeon).", "Together these used 4.4 vCPU-hours."]}}